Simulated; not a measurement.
{"formula": "YbGa4Ge2", "space_group": "I4cm", "property": "optical response and colour of a metal", "method": {"name": "r²SCAN", "program": "dft", "known_error": "In our tests on 21 metals, its reflectance near 633 nm missed the measured one by 4 percentage points in the median, but by 19 to 28 in copper, TiN and AuAl₂, and in an earlier test by 38 in VN."}, "notes": ["The spectrum is that of independent particles, without local fields or spin–orbit coupling. The free electrons' damping isn't calculated, but taken as 0.1 eV. The transitions between bands are smeared by 0.1 eV, and their lifetimes, which would smooth peaks and dips, are left out.", "A reflectance is a flat surface's at normal incidence, and the colour is that of its mirror reflection in daylight. They and ε are means over polarisations. The film is free-standing and has that mean ε, and the sunlight is AM1.5G. The sphere is far smaller than the wavelength, and a value for a range is a mean over photon energy. The dip is the lowest clear local minimum from 390 to 750 nm, and its place is only rough.", "Correlation, which makes the electrons of a narrow f band heavier, is left out, so the real plasma energies are probably lower. r²SCAN misplaces the f levels of Yb, so the transitions from or to them are unreliable.", "The lowest plasmon is taken as the first energy at which ε₁ rises through zero with an ε₂ under 2, or under 5 if that zero is sharp. The strongest peak of energy loss can lie far higher. Over 8 eV ε₁ often grazes zero, so the plasmon can be many eV wide, and another zero could have counted. Its energy hasn't been tested against measurement.", "The remaining notes are on the crystal's structure and ground state.", "r²SCAN binds trivalent Yb too weakly, by about 0.6 eV for each Yb atom beyond its usual error, and divalent YbCl₂ by 0.4, in our tests against measurement. It also puts Yb's filled 4f levels too high, which narrows the gap of a compound of divalent Yb or closes it."], "caution": "The crystal's structure or ground state is in some doubt; see the notes after the results.", "structure": {"cell": {"a": 6.067, "c": 15.02}, "sites": [["Yb", "4b", 0.5, 0, 0], ["Ga", "4a", 0, 0, 0.0808], ["Ga", "4a", 0, 0, 0.413], ["Ga", "8c", 0.3287, 0.8287, 0.1673], ["Ge", "8c", 0.1584, 0.6584, 0.8304]], "relaxed_in": "r²SCAN", "starting_structure": "a calculated one from the Materials Project"}, "values": {"unscreened_plasma_energy_of_free_electrons_eV": 4.15, "least_unscreened_plasma_energy_over_polarisations_eV": 2.41, "polarisation_of_plasmon_and_onset": "across c", "lowest_plasmon_eV": 14.38, "interband_onset_eV": null, "reflectance_percent": {"450 nm": 63, "550 nm": 63, "633 nm": 63, "650 nm": 64}, "permittivity_at_633_nm": {"ε1": -1.8, "ε2": 31}, "dip_in_reflectance": {"wavelength_nm": 490, "reflectance_percent": 61}, "interband_ε2": {"0.5 eV": 88, "0.75 eV": 60, "1 eV": 41, "1.25 eV": 33, "1.5 eV": 35, "2 eV": 31, "3 eV": 24, "5 eV": 5.8}, "plasmonic_quality_−ε1/ε2_at_633_nm": 0.06, "colour_CIELAB": {"L*": 83, "a*": 1, "b*": 0, "C*": 1}, "sunlight_absorbed_by_an_opaque_piece_percent": 35, "daylight_through_a_10_nm_film_percent": 15, "width_of_hyperbolic_range_eV": 0.0, "absorption_of_a_small_sphere_in_water_um2_per_um3": {"400 to 700 nm": 9.2, "700 to 1350 nm": 3.1}, "mean_interband_ε2_from_800_to_2500_nm": 48}, "ground_state": {"method": "r²SCAN", "program": "dft", "energy_above_hull_meV_per_atom": 91, "magnetic_order": "none"}, "notes_on_the_results": {"notes": ["The free electrons' plasma energy is 4.15 eV (4.8 across c and 2.4 along c). The plasmon is given for light polarised across c, where the crystal conducts best. With the transitions between bands, the lowest plasmon lies at 14.38 eV, where that polarisation's ε₁ rises through zero and ε₂, with the free electrons' part, is 0.24.", "For light polarised across c, the ε₂ of the transitions between bands is already over 1 at 0.3 eV, the lowest energy that is looked at, so no onset is given. A clear window, in which it stays under 1 just above the plasmon, is looked for only where the plasmon lies under 5 eV.", "At 633 nm, by axis, ε is −10 + 32i across c and 15 + 31i along c. Depending on the polarisation, it reflects 67% across c and 56% along c, a contrast of 11 points.", "The absorption of a small sphere of it in water has no strong, clear peak between 0.5 and 5 eV, but rises to 65 μm² per μm³ by 5 eV. The sphere's plasmon needs ε₁ near −3.5 and a small ε₂.", "From 0.37 eV to 3.09 eV, ε₁ is negative for one polarisation and positive for another. But to count as hyperbolic it has to be larger in size than ε₂ in both, and no such range is 0.05 eV wide. Within that stretch it comes nearest at 0.84 eV, where ε is −33 + 67i across c and 14 + 26i along c.", "The remaining notes are on the crystal's structure and ground state.", "The crystal's relaxation moved far from the starting structure."]}, "run_times": {"this_property": ["r²SCAN single point with independent-particle optics (14 atoms, 200 k-points, 100-point k-mesh for the optics, 196 bands, k·p interpolation between the k-points): 2.1 min on 4 vCPUs (AMD EPYC)."]}}